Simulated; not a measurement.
{"formula": "CsSnBr3", "space_group": "P4/mbm", "property": "spin–orbit splittings at the band edges", "method": {"name": "r²SCAN with spin–orbit coupling", "program": "dft", "known_error": "In our tests on 11 semiconductors with no atom heavier than tellurium, r²SCAN's split-off energies were typically 5% under the measured ones (in Carrier and Wei, arXiv:cond-mat/0403409), while its gaps are usually too narrow, and its spin splittings have had only one test against measurement (Sakano et al., arXiv:1205.3005)."}, "notes": ["The bands, and so the gap, were made self-consistent with spin–orbit coupling, with no atom moved.", "The crystal has an inversion, which with time reversal keeps every level twofold, so no band's spins are split.", "The remaining notes are on the crystal's structure and ground state.", "With spin–orbit coupling a gap in r²SCAN+rVV10 is usually too narrow, so it needn't be nearer the real one than the gap without."], "caution": "The crystal's structure or ground state is in some doubt; see the notes after the results.", "values": {"r²SCAN_gap_without_the_coupling_eV": 0.67, "r²SCAN_gap_with_the_coupling_eV": 0.43, "valence_top_at": "Z", "conduction_bottom_at": "Z", "valence_spin_splitting_meV": 0, "valence_spin_splitting_coefficient_α_eV_Å": 0, "conduction_split_off_energy_eV": 0.48, "conduction_spin_splitting_meV": 0, "conduction_spin_splitting_coefficient_α_eV_Å": 0}, "structure": {"cell": {"a": 8.068, "c": 5.842}, "sites": [["Cs", "2c", 0, 0.5, 0.5], ["Sn", "2a", 0, 0, 0], ["Br", "2b", 0, 0, 0.5], ["Br", "4g", 0.2024, 0.7024, 0]], "relaxed_in": "r²SCAN+rVV10", "starting_structure": "a calculated one from the Alexandria database"}, "ground_state": {"method": "r²SCAN+rVV10", "program": "dft", "energy_above_hull_meV_per_atom": 1, "magnetic_order": "none"}, "notes_on_the_results": {"notes": ["Without the coupling, the conduction edge at Z has three levels within 184 meV. With it, the second pair of levels there lies 442 meV higher than the first, and the third 564 meV higher. That fits one threefold level which the crystal field has split, with a split-off energy of 478 meV, though the levels' orbitals weren't examined.", "Without the coupling, the valence edge isn't a threefold level that lies clear of the other bands, so it gets no split-off energy.", "The remaining notes are on the crystal's structure and ground state.", "At its size, the gap in r²SCAN+rVV10 is typically 20 to 40% too narrow, by our tests, and can be under half the real one."]}, "run_times": {"this_property": ["r²SCAN single point, 2 runs (10 atoms): 7 s (24 k-points) and 14 s (175 k-points) on 4 vCPUs (Intel Xeon).", "r²SCAN single point with band energies, 2 runs (10 atoms, 24 k-points): 11 s (bands at 15 k-points) and 30 s (bands at 59 k-points) on 4 vCPUs (Intel Xeon).", "r²SCAN+SOC single point with band energies (10 atoms, 24 k-points, with a search for the band edges over many further k-points): 13 s on 16 vCPUs (Intel Xeon).", "Together these used 7.6 vCPU-minutes."]}}